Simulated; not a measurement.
{"material": "ZrO2 with Ce on 3.12% of the cation sites, stress-free", "wanted": "its permittivity, stiffness and piezoelectric constants", "series": ["Fluorite oxides with 1 Ce on cation sites, in a cell of 32 formula units, stress-free: the host changes", "ZrO2 with 1 X on cation sites, in a cell of 32 formula units, stress-free: the element X changes", "ZrO2 with n Ce on cation sites, in a cell of 32 formula units, stress-free: the number n changes"], "method": "Plane-wave PAW DFT in our DFT code, at 0 K, in a neutral periodic cell of 32 formula units, Zr31CeO64, with a smooth cutoff centred at 570 eV (510 in HSE06). Structures were searched with the learned potential PET-MAD, and relaxed on the forces of r²SCAN+rVV10. The cations are in one fixed quasi-random arrangement. The search for the tetragonal phase leans against forms in which Hf and Zr lose their eighth bond, so such a form can lie lower. The cell's edges are relaxed and its angles held, but for the monoclinic one. Values in r²SCAN, PBEsol, LDA and HSE06 are each relaxed again in that functional, on its own lattice. Gaps are between the last filled and the first empty level on four k-points that include Γ, after a search for lower electronic states. Optical permittivities and Born charges are by perturbation theory, on k-points that our DFT code refines. The ions' harmonic response, the stiffness and the Berry phases are by finite differences on the k-point (¼, ¼, ¼), and in HSE06 on those four points.", "definitions": "Permittivities are relative and at fixed strain, stiffnesses are at fixed field, and piezoelectric constants are the proper ones. All are those of one domain, with no part from moving walls, hopping defects or a change of phase. Axes 1, 2 and 3 are x, y and z, which lie along or near each cell's a, b and c. In the polar phase a is the long axis, and c points along the polarisation as counted from the fluorite structure. The tetragonal phase has a cell like the fluorite's, and its fourfold axis is that of its largest shift, which is usually a. d33f is along c, with the plane across it clamped. A mean is a third of the trace. The effective polar frequency is that at which one vibration with all the Born charges' strength would give the ions' part of the permittivity. The shifts are means along axis 3, for a field or a strain along it, and linearity is tested only there. Coordinations are Hoppe's effective ones.", "known_errors": ["Mean errors of r²SCAN+rVV10 against measurements at room temperature, with marks that were set beforehand: monoclinic and polar fluorites' static permittivity, 17% on 4 values (mark 25%); bulk yttria-stabilised zirconia's static permittivity, 21% on 4 values (mark 20%) and 44% on 1 change with doping, which misses; doped tetragonal and cubic films' static permittivity, 41% on 6 values (mark 25%), which misses; yttria-stabilised zirconia's optical permittivity, 9% on 1 value (mark 10%).", "For HfO2 and its alloys alone, the sizes were off by these amounts: static permittivity −31 to +145% (8 values).", "For ZrO2 and its alloys alone, the sizes were off by these amounts: static permittivity −11 to +27% (6 values); optical permittivity +9% (1 value).", "Laboratories differ by up to about half on these permittivities. Stiffnesses, piezoelectric constants, strained films and uncompensated vacancies weren't checked against measurements.", "Against denser k-meshes, in one or two doped cells, the semilocal permittivities, stiffnesses and e33 moved by 0.2% at most, and the shears' e by under 2%, but the one k-point splits tetragonal HfO2's two equal principal values by up to 6%.", "In 16 polar cells VASP, along our DFT code's patterns of shifts, differed on average by 2.9% in the ions' part of ε33, 3.7% in e33 and 0.6% in C33.", "In 3 doped hafnias, the standard deviation between two or three quasi-random arrangements was 0 to 2% in the monoclinic phase's mean static permittivity, 1 to 5% in the polar one's, 18 to 39% in the tetragonal one's and 7 to 43% in e33.", "In 5 doped zirconias, the standard deviation between two or three quasi-random arrangements was 0 to 1% in the monoclinic phase's mean static permittivity, 1 to 10% in the polar one's, 2 to 7% in the tetragonal one's and 3 to 32% in e33."], "phases": {"polar orthorhombic (Pca2₁)": {"mean_static_permittivity": {"r²SCAN+rVV10": 25.7, "r²SCAN": 26.5, "PBEsol": 27.1, "LDA": 25.2, "HSE06": 25.4}, "static_permittivity_11_22_33": {"r²SCAN+rVV10": [21.9, 27.4, 27.7], "r²SCAN": [22.4, 28.6, 28.6], "PBEsol": [23.2, 29.5, 28.5], "LDA": [21.8, 27.3, 26.6], "HSE06": [21.4, 27.3, 27.5]}, "mean_optical_permittivity": {"r²SCAN+rVV10": 5.13, "r²SCAN": 5.1, "PBEsol": 5.6, "LDA": 5.58, "HSE06": 4.72}, "e33_C_per_m2": {"r²SCAN+rVV10": -1.73, "r²SCAN": -1.54, "PBEsol": -1.62, "LDA": -1.86, "HSE06": -1.45}, "e31_C_per_m2": {"r²SCAN+rVV10": -1.66, "r²SCAN": -1.93, "PBEsol": -1.54, "LDA": -1.17, "HSE06": -2.01}, "e32_C_per_m2": {"r²SCAN+rVV10": -1.92, "r²SCAN": -1.91, "PBEsol": -1.81, "LDA": -1.73, "HSE06": -1.82}, "e15_C_per_m2": {"r²SCAN+rVV10": -0.24, "r²SCAN": -0.29, "PBEsol": -0.24, "LDA": -0.16, "HSE06": -0.31}, "e24_C_per_m2": {"r²SCAN+rVV10": 0.73, "r²SCAN": 0.73, "PBEsol": 0.78, "LDA": 0.78, "HSE06": 0.65}, "d33_pm_per_V": {"r²SCAN+rVV10": -2.9, "r²SCAN": -2.1, "PBEsol": -2.8, "LDA": -3.8, "HSE06": -1.7}, "d31_pm_per_V": {"r²SCAN+rVV10": -2.3, "r²SCAN": -3.8, "PBEsol": -2.2, "LDA": -0.5, "HSE06": -4.3}, "d32_pm_per_V": {"r²SCAN+rVV10": -3.1, "r²SCAN": -3.0, "PBEsol": -3.1, "LDA": -2.9, "HSE06": -2.5}, "d15_pm_per_V": {"r²SCAN+rVV10": -2.7, "r²SCAN": -3.5, "PBEsol": -2.9, "LDA": -1.7, "HSE06": -3.8}, "d24_pm_per_V": {"r²SCAN+rVV10": 8.4, "r²SCAN": 8.7, "PBEsol": 9.7, "LDA": 9.1, "HSE06": 7.3}, "d33f_pm_per_V": {"r²SCAN+rVV10": -4.69, "r²SCAN": -4.09, "PBEsol": -4.51, "LDA": -5.03, "HSE06": -3.69}, "C11_C22_C33_GPa": {"r²SCAN+rVV10": [371, 385, 371], "r²SCAN": [349, 384, 376], "PBEsol": [360, 373, 360], "LDA": [397, 391, 370], "HSE06": [347, 402, 394]}, "C23_C13_C12_GPa": {"r²SCAN+rVV10": [127, 111, 147], "r²SCAN": [127, 103, 136], "PBEsol": [126, 113, 146], "LDA": [134, 130, 166], "HSE06": [132, 101, 135]}, "C44_C55_C66_GPa": {"r²SCAN+rVV10": [87, 88, 123], "r²SCAN": [85, 81, 118], "PBEsol": [81, 82, 117], "LDA": [86, 91, 127], "HSE06": [88, 80, 119]}, "Hill_bulk_and_shear_moduli_GPa": {"r²SCAN+rVV10": [210, 107], "r²SCAN": [204, 104], "PBEsol": [207, 101], "LDA": [224, 108], "HSE06": [208, 107]}, "gap_eV": {"r²SCAN+rVV10": 2.41, "r²SCAN": 2.36, "PBEsol": 2.12, "LDA": 2.19, "HSE06": 4.14}, "lattice_constants_A": {"r²SCAN+rVV10": [5.28, 5.075, 5.096], "r²SCAN": [5.295, 5.086, 5.111], "PBEsol": [5.265, 5.064, 5.084], "LDA": [5.221, 5.03, 5.045], "HSE06": [5.277, 5.07, 5.096]}, "what_explains_them_in_r²SCAN+rVV10": {"volume_per_cation_site_A3": 34.13, "density_g_per_cm3": 6.069, "by_element": {"Ce": {"coordination": 6.7, "bond_A": 2.262, "bader_charge_e": 2.41, "mean_born_charge_e": 5.54, "shift_against_O_pm_per_MV_per_cm": 1.2, "shift_against_O_pm_per_percent_of_strain": -1.94}, "Zr": {"coordination": 6.8, "bond_A": 2.148, "bader_charge_e": 2.69, "mean_born_charge_e": 5.39, "shift_against_O_pm_per_MV_per_cm": 0.92, "shift_against_O_pm_per_percent_of_strain": -1.23}, "O": {"coordination": 3.4, "bond_A": 2.149, "bader_charge_e": -1.34, "mean_born_charge_e": -2.7}}, "largest_shear_stress_that_the_held_shape_leaves_GPa": 0.2, "anions'_mean_polar_shift_A": 0.284, "effective_polar_frequency_per_cm": 302, "ions'_part_of_the_permittivity_33": {"linear": 22.7, "between fields of ±1 MV/cm": 22.7}, "with_the_ions_clamped": {"e33_C_per_m2": 0.66, "C33_GPa": 419}, "ions'_part_of_e33_C_per_m2": {"linear": -2.4, "between strains of ±0.5%": -2.4}}}, "tetragonal (P4₂/nmc)": {"mean_static_permittivity": {"r²SCAN+rVV10": 48.1, "r²SCAN": 56.3, "PBEsol": 50.7, "LDA": 39.7, "HSE06": 52.1}, "static_permittivity's_principal_values": {"r²SCAN+rVV10": [18.8, 62.3, 63.3], "r²SCAN": [18.6, 74.5, 75.9], "PBEsol": [20.2, 65.3, 66.6], "LDA": [20.9, 48.8, 49.4], "HSE06": [18.8, 68.8, 68.8]}, "mean_optical_permittivity": {"r²SCAN+rVV10": 5.17, "r²SCAN": 5.14, "PBEsol": 5.67, "LDA": 5.68, "HSE06": 4.77}, "Hill_bulk_and_shear_moduli_GPa": {"r²SCAN+rVV10": [194, 78]}, "gap_eV": {"r²SCAN+rVV10": 2.8, "r²SCAN": 2.74, "PBEsol": 2.51, "LDA": 2.6, "HSE06": 4.45}, "lattice_constants_A": {"r²SCAN+rVV10": [5.209, 5.093, 5.093], "r²SCAN": [5.236, 5.104, 5.104], "PBEsol": [5.185, 5.08, 5.08], "LDA": [5.118, 5.042, 5.042], "HSE06": [5.21, 5.085, 5.085]}, "share_of_Hf_and_Zr_with_eight_bonds_of_those_that_vacancies_allow": {"r²SCAN+rVV10": 1.0, "r²SCAN": 1.0, "PBEsol": 1.0, "LDA": 1.0, "HSE06": 1.0}, "what_explains_them_in_r²SCAN+rVV10": {"volume_per_cation_site_A3": 33.78, "density_g_per_cm3": 6.133, "by_element": {"Ce": {"coordination": 7.6, "bond_A": 2.29, "bader_charge_e": 2.42, "mean_born_charge_e": 5.39, "shift_against_O_pm_per_MV_per_cm": 1.46}, "Zr": {"coordination": 6.7, "bond_A": 2.157, "bader_charge_e": 2.7, "mean_born_charge_e": 5.47, "shift_against_O_pm_per_MV_per_cm": 2.29}, "O": {"coordination": 3.3, "bond_A": 2.161, "bader_charge_e": -1.34, "mean_born_charge_e": -2.73}}, "anions'_mean_tetragonal_shift_along_a_b_c_A": [0.26, 0.02, 0.02], "effective_polar_frequency_per_cm": 211, "ions'_part_of_the_permittivity_33": {"linear": 57.5, "between fields of ±1 MV/cm": 57.3}}}, "monoclinic (P2₁/c)": {"mean_static_permittivity": {"r²SCAN+rVV10": 20.2, "r²SCAN": 20.5, "PBEsol": 21.1, "LDA": 19.9, "HSE06": 19.6}, "static_permittivity's_principal_values": {"r²SCAN+rVV10": [16.6, 21.2, 22.9], "r²SCAN": [17.0, 21.4, 23.2], "PBEsol": [17.4, 21.9, 23.9], "LDA": [16.3, 20.7, 22.7], "HSE06": [16.7, 20.3, 22.0]}, "mean_optical_permittivity": {"r²SCAN+rVV10": 4.95, "r²SCAN": 4.91, "PBEsol": 5.37, "LDA": 5.37, "HSE06": 4.54}, "Hill_bulk_and_shear_moduli_GPa": {"r²SCAN+rVV10": [163, 91]}, "gap_eV": {"r²SCAN+rVV10": 2.5, "r²SCAN": 2.45, "PBEsol": 2.21, "LDA": 2.28, "HSE06": 4.23}, "lattice_constants_A": {"r²SCAN+rVV10": [5.298, 5.141, 5.244], "r²SCAN": [5.344, 5.168, 5.234], "PBEsol": [5.308, 5.143, 5.219], "LDA": [5.25, 5.1, 5.192], "HSE06": [5.338, 5.164, 5.204]}, "what_explains_them_in_r²SCAN+rVV10": {"angles_deg": [90.0, 90.0, 99.0], "volume_per_cation_site_A3": 35.26, "density_g_per_cm3": 5.875, "by_element": {"Ce": {"coordination": 6.7, "bond_A": 2.25, "bader_charge_e": 2.41, "mean_born_charge_e": 5.52, "shift_against_O_pm_per_MV_per_cm": 0.62}, "Zr": {"coordination": 6.7, "bond_A": 2.144, "bader_charge_e": 2.68, "mean_born_charge_e": 5.32, "shift_against_O_pm_per_MV_per_cm": 0.58}, "O": {"coordination": 3.4, "bond_A": 2.147, "bader_charge_e": -1.34, "mean_born_charge_e": -2.66}}, "effective_polar_frequency_per_cm": 345, "ions'_part_of_the_permittivity_33": {"linear": 16.1, "between fields of ±1 MV/cm": 16.1}}}}, "changes": {"from": "ZrO2, stress-free", "the polar phase's mean static permittivity": {"r²SCAN+rVV10": 0.7, "r²SCAN": 0.7, "PBEsol": 0.7, "LDA": 0.7, "HSE06": 0.6, "methods_agree_on_the_sign": "yes"}, "the polar phase's e33, in C/m²": {"r²SCAN+rVV10": -0.07, "r²SCAN": -0.06, "PBEsol": -0.06, "LDA": -0.08, "HSE06": -0.04, "methods_agree_on_the_sign": "yes"}, "the polar phase's d33 with its plane clamped, in pm/V": {"r²SCAN+rVV10": -0.26, "r²SCAN": -0.19, "PBEsol": -0.22, "LDA": -0.27, "HSE06": -0.13, "methods_agree_on_the_sign": "yes"}, "the tetragonal phase's mean static permittivity": {"r²SCAN+rVV10": -0.6, "r²SCAN": -0.5, "PBEsol": -0.8, "LDA": -0.5, "HSE06": -0.2, "methods_agree_on_the_sign": "too close to tell"}, "the monoclinic phase's mean static permittivity": {"r²SCAN+rVV10": 0.4, "r²SCAN": 0.4, "PBEsol": 0.5, "LDA": 0.4, "HSE06": 0.4, "methods_agree_on_the_sign": "yes"}}, "r²SCAN+rVV10_structure_of_the_polar_phase": {"cell_A": [[10.559, 0.0, 0.0], [0.0, 10.149, 0.0], [0.0, 0.0, 10.192]], "fractional_positions": {"Ce": "0.9896 0.9979 0.9953", "Zr": "0.9844 0.9914 0.5000; 0.0147 0.7546 0.7473; 0.0150 0.7580 0.2496; 0.9848 0.4912 0.0008; 0.9834 0.4913 0.5003; 0.0160 0.2611 0.7483; 0.0151 0.2614 0.2543; 0.7621 0.9909 0.7463; 0.7647 0.9906 0.2518; 0.7344 0.7587 0.0007; 0.7348 0.7576 0.4994; 0.7648 0.4908 0.7505; 0.7652 0.4920 0.2495; 0.7324 0.2604 0.0005; 0.7332 0.2577 0.4994; 0.4844 0.9918 0.0001; 0.4841 0.9909 0.5004; 0.5155 0.7572 0.7503; 0.5154 0.7589 0.2498; 0.4851 0.4918 0.0006; 0.4848 0.4913 0.5004; 0.5151 0.2576 0.7505; 0.5150 0.2581 0.2505; 0.2657 0.9898 0.7501; 0.2659 0.9916 0.2511; 0.2367 0.7552 0.9995; 0.2345 0.7582 0.4995; 0.2662 0.4905 0.7499; 0.2660 0.4923 0.2522; 0.2361 0.2617 0.0028; 0.2351 0.2576 0.5000", "O": "0.8631 0.8532 0.8698; 0.8839 0.8552 0.6230; 0.8661 0.8562 0.3753; 0.8783 0.8506 0.1276; 0.9339 0.5874 0.8182; 0.8164 0.5900 0.5701; 0.9335 0.5898 0.3198; 0.8156 0.5886 0.0677; 0.8658 0.3546 0.8749; 0.8834 0.3555 0.6241; 0.8648 0.3569 0.3753; 0.8841 0.3574 0.1259; 0.9271 0.0924 0.8042; 0.8130 0.0873 0.5628; 0.9342 0.0900 0.3176; 0.8115 0.0946 0.0739; 0.6149 0.8932 0.8739; 0.6329 0.8920 0.6231; 0.6153 0.8935 0.3744; 0.6333 0.8954 0.1241; 0.6828 0.6583 0.8194; 0.5668 0.6586 0.5699; 0.6840 0.6601 0.3190; 0.5668 0.6597 0.0700; 0.6153 0.3938 0.8745; 0.6339 0.3928 0.6248; 0.6154 0.3939 0.3745; 0.6333 0.3945 0.1249; 0.6811 0.1584 0.8208; 0.5659 0.1583 0.5711; 0.6819 0.1599 0.3197; 0.5635 0.1615 0.0692; 0.3668 0.8552 0.8744; 0.3841 0.8553 0.6244; 0.3655 0.8561 0.3746; 0.3863 0.8567 0.1243; 0.4333 0.5899 0.8209; 0.3165 0.5898 0.5697; 0.4341 0.5909 0.3205; 0.3179 0.5898 0.0711; 0.3659 0.3553 0.8743; 0.3846 0.3554 0.6243; 0.3659 0.3562 0.3747; 0.3841 0.3567 0.1250; 0.4309 0.0905 0.8199; 0.3161 0.0900 0.5713; 0.4332 0.0904 0.3212; 0.3147 0.0901 0.0707; 0.1212 0.8846 0.8687; 0.1340 0.8933 0.6228; 0.1151 0.8937 0.3742; 0.1407 0.8868 0.1277; 0.1831 0.6548 0.8195; 0.0665 0.6587 0.5689; 0.1831 0.6591 0.3206; 0.0653 0.6604 0.0678; 0.1170 0.3921 0.8758; 0.1343 0.3928 0.6256; 0.1163 0.3946 0.3770; 0.1348 0.3994 0.1266; 0.1759 0.1517 0.8288; 0.0665 0.1604 0.5691; 0.1838 0.1599 0.3216; 0.0693 0.1718 0.0775"}}, "run_times": ["one phase's search with PET-MAD, and its r²SCAN+rVV10 relaxations in our DFT code, 3 runs (96 atoms): 178 to 238 s each on 4 vCPUs (AMD EPYC).", "one phase's search with PET-MAD, and its r²SCAN+rVV10 relaxations in our DFT code, 3 runs (96 atoms): 157 to 213 s each on 8 vCPUs (AMD EPYC).", "r²SCAN+rVV10 relaxations and responses to fields and strains, for 3 phases, in our DFT code (96 atoms): 4,038 s on 8 vCPUs (AMD EPYC).", "the phases relaxed again in r²SCAN, in our DFT code, with steps from PET-MAD (96 atoms): 182 s on 4 vCPUs (AMD EPYC).", "r²SCAN relaxations and responses to fields and strains, for 3 phases, in our DFT code (96 atoms): 2,941 s on 8 vCPUs (AMD EPYC).", "the phases relaxed again in PBEsol, in our DFT code, with steps from PET-MAD (96 atoms): 138 s on 4 vCPUs (AMD EPYC).", "PBEsol relaxations and responses to fields and strains, for 3 phases, in our DFT code (96 atoms): 1,958 s on 8 vCPUs (AMD EPYC).", "the phases relaxed again in LDA, in our DFT code, with steps from PET-MAD (96 atoms): 173 s on 4 vCPUs (AMD EPYC).", "LDA relaxations and responses to fields and strains, for 3 phases, in our DFT code (96 atoms): 1,714 s on 8 vCPUs (AMD EPYC).", "HSE06 relaxations and responses to fields and strains, for 3 phases, in our DFT code (96 atoms): 377 s on one H200."]}